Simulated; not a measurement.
{"formula": "Ti3Ru2Zn", "space_group": "P4/mmm", "property": "plasma frequency and Fermi velocity", "method": {"name": "r²SCAN", "program": "The DFT code and BoltzTraP2 26.3.1", "known_error": "In our tests on 28 metals, its plasma frequencies missed the measured ones by 13% in the median and were mostly too high, most of all in the magnets Fe and FeSn, at 1.7 and 2.6 times the measured."}, "notes": ["BoltzTraP2 interpolated the bands from 528 irreducible k-points. The sums over the Fermi surface are at 300 K, without spin–orbit coupling. The plasma frequency is Drude's, unscreened. All electrons are taken to have one mean free path λ, which isn't calculated. Correlations that make electrons heavier are left out."], "structure": {"cell": {"a": 3.087, "c": 9.237}, "sites": [["Ti", "1a", 0, 0, 0], ["Ti", "2g", 0, 0, 0.3272], ["Ru", "2h", 0.5, 0.5, 0.1669], ["Zn", "1d", 0.5, 0.5, 0.5]], "relaxed_in": "r²SCAN", "starting_structure": "a calculated one from the Alexandria database"}, "values": {"plasma_frequency_eV": 2.68, "rms_fermi_velocity_1e5_m_per_s": 4.66, "resistivity_times_mean_free_path_1e-16_ohm_m2": 35.7, "lowest_plasma_frequency_eV": 2.64, "highest_plasma_frequency_eV": 2.71, "resistivity_times_mean_free_path_along_best_axis_1e-16_ohm_m2": 34.9, "resistivity_times_mean_free_path_along_worst_axis_1e-16_ohm_m2": 36.1}, "ground_state": {"method": "r²SCAN", "program": "dft", "energy_above_hull_meV_per_atom": 18, "magnetic_order": "none"}, "notes_on_the_results": {"notes": ["The plasma frequency is 2.71 eV in the ab plane and 2.64 along c, with a root mean square of 2.68. On their own k-mesh, these sums have 0.19 states per eV and atom at the Fermi level.", "The resistivity times λ is 36.1 × 10⁻¹⁶ Ω m² in the ab plane and 34.9 along c, with a harmonic mean of 35.7."]}, "run_times": {"this_property": ["r²SCAN single point with band energies, 4 runs (6 atoms, 486 k-points): from 8 s (bands at 98 k-points) to 21 s (bands at 320 k-points) on 4 vCPUs (AMD EPYC), summing to 61 s.", "r²SCAN single point with band energies (6 atoms, 486 k-points, bands at 528 k-points): 8 s on 16 vCPUs (AMD EPYC).", "BoltzTraP2, band interpolation and Boltzmann transport, 3 runs (6 atoms, 3 bands): from 3 s (98 irreducible k-points) to 4 s (528 irreducible k-points) on 4 vCPUs (AMD EPYC), summing to 11 s.", "Together these used 6.9 vCPU-minutes."]}}